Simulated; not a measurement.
{"formula": "AgRhSe2", "space_group": "P6_3/mmc", "property": "Bader charges", "method": {"name": "r²SCAN, with Bader's analysis of the density", "program": "our DFT code", "known_error": "In our tests on over 100 crystals, our DFT code's and VASP's mean charges of an element differed by 0.01 e in the median, and by about 0.3 e at most, in perchlorates, where our DFT code's match a calculation with all the electrons."}, "notes": ["A Bader charge is not an oxidation state: in a salt it's usually smaller, and in an alloy it also counts how the atoms share the space.", "Our own script averages the atoms' charges, and gives any maximum of the density on a bond between two like atoms of a non-metal or metalloid to those atoms.", "The remaining notes are on the crystal's structure and ground state.", "r²SCAN puts Cu's and Ag's filled d levels too high, so such a compound's gap is typically 0.6 to 1.1 eV too narrow, and can close."], "structure": {"cell": {"a": 3.704, "c": 15.034}, "sites": [["Ag", "2c", "1/3", "2/3", 0.25], ["Rh", "2a", 0, 0, 0], ["Se", "4f", "1/3", "2/3", 0.0842]], "relaxed_in": "r²SCAN", "starting_structure": "a calculated one from the Alexandria database"}, "values": {"mean_charges_e": {"Ag": 0.24, "Rh": 0.38, "Se": -0.31}, "mean_basin_volumes_Å3": {"Ag": 27.7, "Rh": 15.4, "Se": 23.1}}, "ground_state": {"method": "r²SCAN", "program": "our DFT code", "energy_above_hull_meV_per_atom": 32, "magnetic_order": "none"}, "run_times": {"this_property": ["Our DFT code, r²SCAN single point with Bader charges (8 atoms, 300 k-points): 15 s on 4 vCPUs (AMD EPYC)."]}}